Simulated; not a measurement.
{"material": "amorphous Ag₁₀Se₉₀", "nominal_atomic_percent": {"Ag": 10.0, "Se": 90.0}, "how_its_cells_were_made": "The learned potential PET-MAD-S 1.6 cooled 6 melts of about 100 atoms (starting temperature 700 to 800 K) at 5.1 to 6 K/ps, under 1 GPa and with its pressure corrected to DFT's, to 45% of their starting temperature, and then to 300 K in a few ps. VASP, in r²SCAN+rVV10 without spin, then relaxed each glass's atoms and volume at 0 K. The melts were cooled under a load, which was chosen to bring six trial glasses near their measured densities. So fast a quench leaves more disorder than a real glass has, and the composition may really crystallise or unmix.", "cell": "Number 4 of 6. One cell's values scatter about the glass's.", "atoms_in_the_cell": {"Ag": 10, "Se": 90}, "structure": {"method": "A learned potential's quench, last relaxed in r²SCAN+rVV10 by our DFT code.", "cubic_cell_side_angstrom": 14.152, "positions_angstrom": {"Ag": [[0.07, 4.08, 7.68], [1.74, 11.23, 12.28], [13.88, 5.46, 4.21], [8.88, 4.8, 6.3], [10.52, 0.92, 7.08], [7.07, 9.69, 2.17], [12.34, 7.94, 0.18], [6.7, 10.83, 9.89], [10.7, 7.21, 6.38], [2.94, 11.48, 2.18]], "Se": [[4.15, 8.41, 7.03], [13.47, 1.86, 9.12], [11.49, 4.87, 7.13], [12.21, 1.25, 0.08], [0.19, 5.37, 0.7], [1.02, 6.41, 8.48], [2.36, 12.86, 5.48], [9.4, 6.08, 13.86], [11.02, 3.83, 2.13], [4.78, 2.57, 6.26], [0.69, 9.62, 6.7], [3.74, 10.97, 13.88], [9.15, 11.81, 3.26], [0.76, 12.49, 10.33], [11.05, 4.46, 9.42], [7.66, 8.79, 5.43], [2.78, 1.13, 12.21], [11.88, 9.43, 10.78], [3.96, 8.61, 0.08], [6.88, 5.51, 14.1], [2.26, 5.61, 4.49], [14.12, 6.45, 10.76], [3.55, 1.98, 4.38], [8.32, 1.62, 3.8], [5.38, 0.14, 9.97], [6.02, 5.64, 3.82], [6.48, 14.01, 7.98], [12.97, 12.76, 4.76], [3.26, 4.01, 3.15], [4.29, 4.08, 13.78], [2.29, 0.85, 8.41], [11.38, 5.59, 3.66], [8.6, 13.21, 1.46], [1.59, 13.32, 3.3], [8.82, 7.42, 11.82], [7.76, 3.06, 12.1], [4.43, 12.11, 10.43], [11.83, 11.28, 1.61], [4.14, 2.99, 11.69], [6.7, 12.18, 0.61], [13.08, 7.8, 3.17], [7.91, 5.02, 8.92], [4.33, 13.95, 13.38], [5.66, 2.63, 0.93], [7.33, 10.99, 12.65], [5.9, 6.71, 1.72], [7.44, 8.46, 9.33], [9.14, 13.64, 10.57], [14.04, 1.73, 1.54], [8.11, 6.57, 4.53], [3.23, 11.53, 8.48], [3.0, 2.99, 7.82], [11.65, 8.9, 4.65], [8.72, 3.54, 2.55], [0.82, 0.01, 6.74], [8.87, 8.91, 7.43], [11.09, 2.1, 9.42], [12.58, 12.54, 10.0], [9.4, 11.79, 12.03], [0.11, 3.13, 5.16], [12.66, 5.68, 13.23], [2.45, 8.74, 5.45], [10.79, 7.34, 10.6], [7.79, 2.8, 9.74], [10.47, 9.72, 0.26], [1.06, 3.24, 0.21], [4.76, 8.2, 10.57], [4.48, 5.84, 10.05], [3.07, 7.78, 12.26], [13.5, 11.47, 0.03], [8.35, 12.6, 8.59], [11.13, 12.56, 6.42], [5.7, 5.44, 8.14], [9.19, 8.38, 1.67], [9.87, 3.86, 12.78], [12.06, 2.24, 5.22], [4.94, 10.62, 7.13], [4.99, 10.28, 3.51], [5.61, 12.53, 3.81], [13.46, 0.42, 12.45], [0.05, 8.73, 11.25], [7.62, 12.53, 4.98], [14.12, 2.44, 11.3], [4.22, 0.83, 1.37], [0.82, 9.48, 2.72], [0.48, 9.36, 0.43], [13.62, 7.62, 7.12], [11.95, 0.42, 3.71], [11.85, 11.15, 8.22], [8.44, 2.2, 6.09]]}}, "density": {"method": "The volume that VASP's r²SCAN+rVV10 gave after the learned potential's quench.", "known_error": "It was about 4% under the measured density in 32 chalcogenide glasses and films.", "g_per_cm3": 4.8}, "thermal_conductivity": {"method": "Calculated by the harmonic theory of Allen and Feldman, in r²SCAN+rVV10 without spin, by our plane-wave PAW DFT code. That relaxed the cell's atoms again at its volume, to 0.003 eV/Å, and found its force constants by perturbation theory, at 420 eV and Γ. They were interpolated to 4×4×4 wavevectors. The long-ranged forces of the Born charges are left out in this cell, where the filled and empty levels at that k-point, which may be a defect's, lie within 0.5 eV, and the levels there are smeared by 0.05 eV. A mode's diffusivity sums its couplings to the others by the heat flux, and we gave that sum's delta function a Gaussian's standard deviation of 0.33 meV, which is four spacings of the lower half of the modes. The modes have Bose–Einstein statistics, and the structure is frozen at every temperature. Anharmonicity, the long free paths of sound waves, any electrons' heat and a film's interfaces are left out.", "known_error": "It usually reads low, and it failed its check on changes. For about 35 chalcogenide glasses and films at room temperature, it gave a median of about 0.75 of the measured value, and 0.6 to 1.15 for eight in ten. Most bulk selenides read about 0.7, as did Ge₂Sb₂Te₅, the best-measured film, while one laboratory's films and two Te-rich glasses mostly read high. It followed the changes among bulk Ge–Ga–Se glasses, but among like tellurides it did worse than assuming none. Other temperatures are unchecked, and many such glasses soften or crystallise below 600 K.", "at_300_k_w_per_m_k": 0.142, "along_x_y_and_z_at_300_k_w_per_m_k": [0.136, 0.132, 0.157], "by_temperature_w_per_m_k": {"100 K": 0.132, "150 K": 0.138, "200 K": 0.14, "250 K": 0.141, "300 K": 0.142, "400 K": 0.142, "500 K": 0.142, "600 K": 0.143}, "notes_on_the_results": {"cautions": ["It had an imaginary mode of 8.6 cm⁻¹ at Γ, and was pushed along that and relaxed again."]}}, "run_times": ["r²SCAN+rVV10 relaxation, perturbation theory and Allen–Feldman sums in our DFT code (100 atoms): 7,432 s on 16 vCPUs (AMD EPYC)."]}